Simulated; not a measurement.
{"formula": "La3Rh7Ir2", "space_group": "R-3m", "property": "relaxed structure and formation energy", "method": {"name": "r²SCAN", "program": "dft", "known_error": "On alloys and other crystals with few anions or none in our tests, it missed measured formation enthalpies by 0.05 eV per atom and volumes by 1.5% on average. Its competing phases and elements may have used any of our builds. Put on one zero, their energies agreed within 0.13 meV per atom in nine of ten, but about one magnetic run in fifty ended in another state."}, "notes": ["A learned potential took the relaxation's first steps, and DFT finished it. No distortion of lower symmetry was looked for, except any that an order of spins or orbitals brings, so the crystal may be unstable against one.", "The values with spin–orbit coupling rest on a further run, with no atom moved. All the others leave it out.", "The hull is built from a list of measured and predicted phases of these elements, in the same method. Most of those were relaxed by a learned potential and then loosely by DFT, which in a few left the potential's cell as it was.", "In our tests the cohesive energies of 22 transition metals missed by 0.4 eV per atom on average, and a compound carries its elements' errors in proportion.", "The states at the Fermi level are averaged over about 0.1 eV.", "A label such as La1 counts that element's sites, in the structure's order.", "The formation energy is relative to double hcp La, fcc Rh and fcc Ir.", "Our list of phases has no other structure of this formula, so none was compared."], "values": {"formation_energy_eV_per_atom": -0.52, "energy_above_hull_meV_per_atom": 50, "cohesive_energy_eV_per_atom": 5.86, "band_gap_eV": 0.0, "states_at_fermi_level_per_eV_per_atom": 1.02, "unenhanced_sommerfeld_coefficient_mJ_per_K2_per_mol_of_atoms": 2.4, "density_g_per_cm3": 11.55, "volume_Å3_per_atom": 18.23, "magnetic_order": "none", "formation_energy_with_spin_orbit_eV_per_atom": -0.528, "band_gap_with_spin_orbit_eV": 0.0, "states_at_fermi_level_with_spin_orbit_per_eV_per_atom": 0.94, "dimensions_of_bonding": 3, "is_polar": false, "nearest_neighbours_Å": {"Rh–Ir": 2.61, "Rh–Rh": 2.64, "La–Ir": 3.08, "La–Rh": 3.08}, "neighbours": {"La1": "6 Ir at 3.08 Å, 12 Rh at 3.42 Å and 2 La at 3.67 Å", "La2": "12 Rh (6 at 3.08, 3 at 3.18 and 3 at 3.42 Å) and 4 La (3 at 3.43 and 1 at 3.67 Å)", "Rh1": "6 Rh at 2.76 Å and 6 La at 3.18 Å [icosahedron]", "Rh2": "2 Ir at 2.61 and 2.65 Å, 5 Rh (2 at 2.64, 2 at 2.70 and 1 at 2.76 Å) and 5 La (2 at 3.08 and 3 at 3.42 Å) [icosahedron]", "Ir": "6 Rh (3 at 2.61 and 3 at 2.65 Å), 3 La at 3.08 Å and 3 Ir at 3.09 Å"}, "lowest_mixture_of_other_formulas": [{"formula": "LaRh3", "space_group": "P6_3/mmc", "share_of_atoms": 0.667, "formation_energy_eV_per_atom": -0.553, "structure_is_from": "the Materials Project"}, {"formula": "LaRhIr2", "space_group": "R-3m", "share_of_atoms": 0.333, "formation_energy_eV_per_atom": -0.607, "structure_is_by_analogy": true}], "energy_above_that_mixture_meV_per_atom": 50}, "structure": {"cell": {"a": 5.343, "c": 26.545}, "sites": [["La", "3a", 0, 0, 0], ["La", "6c", 0, 0, 0.1383], ["Rh", "3b", 0, 0, 0.5], ["Rh", "18h", 0.165, 0.835, 0.4136], ["Ir", "6c", 0, 0, 0.3319]], "relaxed_in": "r²SCAN", "before_relaxation": {"source": "a calculated one from the Alexandria database", "space_group": "R-3m", "cell": {"a": 5.371, "c": 26.787}, "sites": [["La", "3a", 0, 0, 0], ["La", "6c", 0, 0, 0.1384], ["Rh", "3b", 0, 0, 0.5], ["Rh", "18h", 0.1656, 0.8344, 0.4139], ["Ir", "6c", 0, 0, 0.3324]]}}, "notes_on_the_results": {"notes": ["No lower state came from starting with parallel or opposed spins."]}, "run_times": {"relaxation_and_ground_state": ["The learned potential PET-MAD, first guess at the structure, which DFT may not use (12 atoms): 13 s on 4 vCPUs (AMD EPYC).", "r²SCAN single point, 16 runs (12 atoms): from 11 s (200 k-points, light settings) to 46 s (196 k-points, spin-polarised, light settings) on 4 vCPUs, summing to 6.5 min.", "r²SCAN single point, 4 runs (spin-polarised, light settings): from 15 s (24 atoms, 98 k-points) to 42 s (24 atoms, 100 k-points) on 16 vCPUs (AMD EPYC), summing to 1.8 min.", "r²SCAN relaxation (12 atoms, 196 k-points, 5 steps): 6 s on 16 vCPUs (AMD EPYC).", "r²SCAN single point with band energies (12 atoms, 242 k-points, bands at 98 k-points): 14 s on 16 vCPUs (AMD EPYC).", "r²SCAN single point with density of states (12 atoms, 108 k-points, 864-point k-mesh for the density of states): 10 s on 16 vCPUs (AMD EPYC).", "r²SCAN+SOC single point with density of states (12 atoms, 108 k-points, 864-point k-mesh for the density of states): 28 s on 16 vCPUs (AMD EPYC).", "Together these used 71 vCPU-minutes."]}}